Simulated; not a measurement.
{"formula": "Y6CuZn5", "space_group": "Cmmm", "property": "barrier to an atom's migration", "of": {"atom": "Y", "mechanism": "interstitial", "path": "the easiest"}, "method": {"name": "a search for hops in the learned potential PET-MAD, which gave no path to be calculated in r²SCAN", "program": "UPET 0.3.1 and ASE 3.30", "known_error": "For self-interstitials in our tests, plain r²SCAN was within 0.06 eV of the measured barrier in four pure metals, and 0.8 eV above it in platinum."}, "notes": ["The search ran in the learned potential PET-MAD, in a supercell of 48 atoms that repeats every 8.7 Å, with the crystal's lattice held. The interstitial and its saddles were then relaxed again in a cell of 288 atoms (18.1 Å), whose energies are given.", "Within one search, any second potential only recalculates the energies, with no atom moved, and its figures aren't given here."], "values": {"barrier_eV": null}, "structure": {"cell": {"a": 5.016, "b": 15.048, "c": 7.105}, "sites": [["Y", "4k", 0, 0, 0.2457], ["Y", "8n", 0, 0.3353, 0.2478], ["Cu", "2b", 0.5, 0, 0], ["Zn", "2c", 0.5, 0, 0.5], ["Zn", "4i", 0, 0.1696, 0], ["Zn", "4j", 0, 0.1681, 0.5]], "relaxed_in": "r²SCAN", "starting_structure": "a guess, made by putting other elements into a known structure and scaling its cell"}, "ground_state": {"method": "r²SCAN", "program": "dft", "energy_above_hull_meV_per_atom": 8, "magnetic_order": "none"}, "notes_on_the_results": {"notes": ["No barrier is given, since in the learned potential PET-MAD the extra Y takes a site of Cu and pushes that atom out, which would then move on in its place.", "The interstitial can rest in several forms. The lowest turned up only along one of the paths, and is at (0.06, 0.50, 0.03), with 3 Zn at 3.02 to 3.44 Å, 1 Cu at 3.06 Å and 8 Y at 3.20 to 3.65 Å (1 atom of Cu has moved 3.4 Å). Form A, which is 0.97 eV higher, is spread out, with 3 Y atoms off their sites in place of 2, whose sites span 6.11 Å (1 atom of Cu has moved 1.3 Å). Form B, which is 0.85 eV higher, is a pair of Y atoms 2.81 Å apart that share one Y1 site. Form C, which is 0.93 eV higher, is spread out, with 3 Y atoms off their sites in place of 2, whose sites span 3.49 Å. Form D, which is 0.99 eV higher, is a pair of Y atoms 2.87 Å apart that share one Y2 site.", "Energies are counted from the interstitial's lowest form. The interstitial's lowest hops are one from form B to form B, in which the interstitial only turns in place, 2 atoms moving by 0.90 and 0.90 Å, with its saddle at 0.88 eV; one from form C to form C, in which 5 atoms move together, by 2.17, 1.94, 1.85, 1.16 and 1.09 Å, at 0.94 eV; one from form C to form A, in which 3 atoms move together, by 1.20, 1.09 and 0.79 Å, at 0.97 eV; one from form D to form D, in which 3 atoms move together, by 1.38, 1.38 and 1.09 Å, at 1.00 eV; one from form B to form D, in which 3 atoms move together, by 3.25, 1.45 and 1.38 Å, at 1.00 eV. Of 40 candidate hops, 21 were followed to a saddle.", "As the potential relaxes them, without DFT, the hops that it followed to a saddle cross the crystal along c at 0.94 eV, which fails a check and may be far off. That figure doesn't count as a value. Every barrier, place, length and energy here, but the perfect crystal's, comes from structures that the learned potential relaxed and DFT didn't."]}, "run_times": {"this_property": ["The learned potential PET-MAD, relaxations and nudged elastic bands for an interstitial's hops, then single points of the smaller cell in PET-OMat (49 atoms, at least 21 paths, minima and saddles relaxed again with 289 atoms): 36 min on 16 vCPUs (AMD EPYC)."]}}